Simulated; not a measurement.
{"formula": "RbHIBr", "space_group": "Pm", "property": "Bader charges", "method": {"name": "r²SCAN+rVV10, with Bader's analysis of the density", "program": "our DFT code", "known_error": "In our tests on over 100 crystals, our DFT code's and VASP's mean charges of an element differed by 0.01 e in the median, and by about 0.3 e at most, in perchlorates, where our DFT code's match a calculation with all the electrons."}, "notes": ["A Bader charge is not an oxidation state: in a salt it's usually smaller, and in an alloy it also counts how the atoms share the space.", "Our own script averages the atoms' charges, and gives any maximum of the density on a bond between two like atoms of a non-metal or metalloid to those atoms.", "The values leave out spin–orbit coupling.", "The remaining notes are on the crystal's structure and ground state.", "The gap of a halide in r²SCAN+rVV10 is typically 25 to 35% too narrow, by our tests.", "With spin–orbit coupling a gap in r²SCAN+rVV10 is usually too narrow, so it needn't be nearer the real one than the gap without."], "structure": {"cell": {"a": 5.882, "b": 4.611, "c": 5.454, "beta": 98.37}, "sites": [["Rb", "1a", 0, 0, 0], ["H", "1b", 0.2535, 0.5, 0.6907], ["I", "1b", 0.5024, 0.5, 0.9848], ["Br", "1b", 0.0151, 0.5, 0.4977]], "relaxed_in": "r²SCAN+rVV10", "starting_structure": "a calculated one from the Alexandria database"}, "values": {"mean_charges_e": {"Rb": 0.85, "H": 0.2, "I": -0.56, "Br": -0.49}, "mean_basin_volumes_Å3": {"Rb": 29.5, "H": 4.7, "I": 55.2, "Br": 42.1}}, "ground_state": {"method": "r²SCAN+rVV10", "program": "our DFT code", "energy_above_hull_meV_per_atom": 56, "magnetic_order": "none"}, "notes_on_the_results": {"notes": ["The basins leave out 10% of the cell, where the density is under 0.001 electrons per bohr³."]}, "run_times": {"this_property": ["Our DFT code, r²SCAN+rVV10 single point with Bader charges (4 atoms, 280 k-points): 20 s on 4 vCPUs (Intel Xeon)."]}}